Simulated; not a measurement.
{"formula": "SiC", "space_group": "F-43m", "property": "point defect", "of": {"defect": "interstitial Pt"}, "method": {"name": "HSE06 supercell at one k-point, with the atoms relaxed from where r²SCAN left them after a search in PBEsol, and corrected for its size, with r²SCAN's changes of energy in a larger supercell of 144 atoms", "program": "VASP 6.6.1, with our DFT code for the band gap and the permittivities, and pydefect 0.10.1 for the correction", "known_error": "Twelve levels of V to Ni in five semiconductors, none an oxide or halide, lay 0.2 eV too near the valence band on average and up to 0.75; those tests had no larger supercell, no relaxation in the hybrid and no 4d or 5d guest. This method failed a later check on impurities of many sorts, though it would have passed without the cases in Ge. It missed 11 of 52 measured levels, and we allowed at most a fifth. With each missed one put at a band edge, it was off by 17% of the gap on average, and a guess of mid-gap by 24%. That leaves out 54 more, which it hadn't settled or hadn't been run for. Of the 33 in hosts other than Ge it missed 2, and was off by 9%, against that guess's 24%."}, "notes": ["Each charge's spin was chosen at a k-point that splits degenerate levels, and in PBEsol unless another came close there, so a higher one may be the true one. Only its likeliest places were calculated, so a lower one may have been missed. Only the nearest neighbours are listed, so longer bonds may be left out.", "Spin–orbit coupling is left out, though it is strong in the 5d shell of Pt, so any level or spin that involves that shell is less sure.", "The remaining notes are on the crystal's structure and ground state.", "The gap in r²SCAN is typically 20 to 30% too narrow, by our tests."], "caution": "Some of these results are doubtful; see the notes after them.", "values": {"host_band_gap_eV": 2.23, "stable_charges": [2, 1, 0], "further_charges_may_be_stable": true, "transition_levels": [{"charges": "+2/+1", "above_valence_band_eV": 0.84, "below_conduction_band_eV": 1.39}, {"charges": "+1/0", "above_valence_band_eV": 1.2, "below_conduction_band_eV": 1.03}], "capture_of_a_carrier": {"charge_before": 0, "captures": "hole", "zero_phonon_line_eV": 1.2, "relaxation_energy_eV": 0.32, "mean_phonon_energy_meV": 69, "huang_rhys_factor": 4.6, "classical_barrier_to_nonradiative_capture_eV": 0.61, "emission_peak_if_radiative_eV": 0.88, "emission_width_at_300_K_eV": 0.38}}, "structure": {"cell": {"a": 4.356}, "sites": [["Si", "4a", 0, 0, 0], ["C", "4c", 0.25, 0.25, 0.25]], "relaxed_in": "r²SCAN", "starting_structure": "a measured one from the Crystallography Open Database"}, "ground_state": {"method": "r²SCAN", "program": "our DFT code", "energy_above_hull_meV_per_atom": 0, "magnetic_order": "none"}, "notes_on_the_results": {"notes": ["Charges from +4 to 0 were calculated, in a supercell of 72 atoms whose images lie 9.7 Å apart. There, at one mean-value k-point, away from Γ, VASP relaxed 17 defect structures with PBEsol, and then, with r²SCAN, the best at each charge that the defect held. A relaxation stops, often at its first step in the second functional, once it is predicted to gain under 4 meV more in the first or 8 meV in the second, and that gain is counted. One that runs out of steps may have up to 50 meV left. The size correction (after Kumagai and Oba) uses a static permittivity of 9.8.", "VASP then relaxed the perfect cell and five of the defect's structures in HSE06, on the same lattice. The perfect cell's atoms hardly moved. The valence-band top is the perfect cell's highest level, moved by r²SCAN's step from its k-point to the true top, and the gap of 2.2 eV is HSE06's by our DFT code.", "With r²SCAN, VASP also relaxed the states that are stable or nearly so in a larger supercell, of 144 atoms whose images lie 12.7 Å apart, and corrected them likewise. That changed their energies by −0.11 eV at +2, −0.13 eV at +1 and −0.07 eV at 0. HSE06 wasn't run in that cell, and its energies at those charges are given the same changes.", "As the Fermi level rises through the gap, the defect's charge goes from +2 to +1, then 0. (+2/+1) lies 0.84 eV above the valence-band top and 1.39 eV below the conduction-band bottom. (+1/0) lies 1.20 eV above the valence-band top and 1.03 eV below the conduction-band bottom. No negative state was found to be stable in the gap.", "Counting from the valence-band top, the study from r²SCAN's energies, in the same gap, has (+2/+1) at 0.92 eV; (+1/0) at 1.35 eV.", "At a charge of +2, it has 3 C at 1.86 to 2.16 Å and 2 Si at 2.20 Å. At a charge of +1, with one unpaired electron and 66% of the atoms' spin on one C and one Pt, it has 4 C at 1.97 to 2.28 Å and 3 Si at 2.15 to 2.34 Å. At a charge of 0, it has 4 C at 2.00 to 2.29 Å and 5 Si at 2.12 to 2.40 Å.", "The defect's own relaxation in HSE06 gained 0.01 eV at +4, 0.03 eV at +3, 0.02 eV at +2, 0.02 eV at +1 and 0.01 eV at 0.", "At a charge of 0 the defect can capture a hole from the valence-band top, which frees 1.20 eV. The atoms then move, by 1.6 amu^½ Å in mass-weighted distance, and give 0.32 eV to phonons, so the emission peaks at 0.88 eV. Of that relaxation, 0.10 eV is the correction for the cell's size, mostly for the ions' polarisation beyond it. The motion and its forces are only those within the cell. By the forces that set off that motion, the phonons' mean energy is 69 meV, and so the Huang–Rhys factor is 4.6. That makes the band 0.35 eV wide at half its height in the cold, and 0.38 eV at 300 K. The two states' parabolas cross 0.61 eV up, which is the classical barrier to capture without light. Any error in HSE06's gap passes into these energies. Stiff modes rule the phonons' mean energy, so the Huang–Rhys factor is a lower bound. This isn't the light of a transition within Pt's own d or f shells, which wasn't calculated. In our one test, HSE06 put the emission of C in GaN 0.6 eV too low.", "Where Pt has a partly filled d or f shell, its levels are less sure, since its starting structures and spins come from semilocal functionals, and a hybrid too can misplace such a shell. No run was made at a negative charge, since the search stops where PBEsol shows no level of the defect's own for more electrons, so such a state isn't ruled out.", "The functionals r²SCAN, HSE06 and DD-RSH-CAM agree that this defect can turn positive (a donor level), and that it is stable at a charge of +2, +1 and 0. A level counts here however deep it is, and needn't dope the crystal. Further charges may be stable in each. Of the levels that can be compared, (+1/0) differs most: r²SCAN, HSE06 and DD-RSH-CAM put it 61%, 54% and 55% of the way up their gaps, and differ by 7% of the gap. These results aren't independent: each hybrid starts from r²SCAN's structures and spins and tries no other charge, and r²SCAN takes HSE06's band edges.", "Across a series of dopants between the atoms in this crystal, r²SCAN, HSE06 and DD-RSH-CAM agree on the trend of the levels that all three give as values. Among 9 dopants, 35 pairs of those levels have the same charges and lie at least 5% of the gap apart in some functional, and all three put 35 of these pairs in the same order. That leaves out any level that one of them doesn't settle, on which they may agree less. On whether a dopant can turn positive, negative, both or neither anywhere in the gap, they agree for 9 of the 9 whose stable charges all three give."]}, "run_times": {"this_property": ["Our DFT code, r²SCAN single point (2 atoms, 432 k-points): 3 s on 4 vCPUs (AMD EPYC).", "Our DFT code, HSE06 single point with band energies (2 atoms, 432 k-points, bands at 1 k-point): 4 s on 16 vCPUs (AMD EPYC).", "Our DFT code, r²SCAN single point with band energies (2 atoms, 10×10×10 k-mesh, bands at 4 k-points): 3 s on 4 vCPUs (AMD EPYC).", "Our DFT code, r²SCAN DFPT Γ-point phonons, permittivity and Born charges with their ground state (2 atoms, 432 k-points, further k-points of its own for the field's response): 5 s on 4 vCPUs (AMD EPYC).", "pydefect, finite-size charge corrections, 26 runs: 2 to 3 s each on 4 vCPUs (AMD EPYC), summing to 68 s.", "Its runs, timed or not, include those on the perfect crystal, and the semilocal search for the defect's structures."]}}